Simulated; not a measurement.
{"formula": "TlCu(SeO4)(OH)", "space_group": "P2_1/m", "property": "magnetic ground state among collinear orders", "method": {"name": "r²SCAN", "program": "dft", "known_error": "On insulators without a U in our tests, it told rightly whether a magnet has a net moment or is an antiferromagnet in 124 of 135, missed measured ordered moments by 0.4 μB on average, and gave an order to 9 of 22 that really have none. Its competing phases and elements may have used one too. Put on one zero, their energies agreed within 0.13 meV per atom in nine of ten, but about one magnetic run in fifty ended in another state."}, "notes": ["The moments are spins alone, and a site's is that within a sphere whose radius is about 0.4 of its atom's shortest bond.", "The values with spin–orbit coupling rest on a further run, with no atom moved and the spins started along c. All the others leave it out."], "caution": "Some of these results are doubtful; see the notes after them.", "structure": {"cell": {"a": 4.58, "b": 5.933, "c": 9.127, "beta": 94.81}, "sites": [["Tl", "2e", 0.0925, 0.25, 0.3842], ["Cu", "2a", 0, 0, 0], ["H", "2e", 0.4003, 0.25, 0.1048], ["Se", "2e", 0.4874, 0.25, 0.7709], ["O", "2e", 0.1878, 0.25, 0.1014], ["O", "2e", 0.6632, 0.25, 0.6226], ["O", "2e", 0.7332, 0.25, 0.9231], ["O", "4f", 0.2934, 0.0198, 0.7859]], "relaxed_in": "r²SCAN", "starting_structure": "a measured one from the Crystallography Open Database"}, "values": {"magnetic_order": "antiferromagnetic", "kind_of_order_is_decided_in_this_method": true, "net_moment_μB_per_formula_unit": 0.0, "site_moments_μB": {"Cu": [0.69, -0.69]}, "with_spin_orbit": {"sizes_of_spin_moments_μB": {"Cu": 0.69}}, "without_it_on_the_same_k_points": {"sizes_of_spin_moments_μB": {"Cu": 0.69}}, "list_of_orders": [{"order": "the ground state's order (spins opposed in all of the Cu–Cu pairs at 2.96 Å, all at 4.59 Å and none at 9.13 Å)", "energy_meV_per_magnetic_atom": -8.8}, {"order": "spins opposed in all of the Cu–Cu pairs at 2.96 Å, all at 4.59 Å and all at 9.13 Å", "energy_meV_per_magnetic_atom": -8.8}, {"order": "spins opposed in all of the Cu–Cu pairs at 2.96 Å, none at 4.59 Å and all at 9.13 Å", "energy_meV_per_magnetic_atom": -8.7}, {"order": "spins opposed in all of the Cu–Cu pairs at 2.96 Å, none at 4.59 Å and none at 9.13 Å", "energy_meV_per_magnetic_atom": -8.6}, {"order": "parallel spins", "energy_meV_per_magnetic_atom": 0}]}, "ground_state": {"method": "r²SCAN", "program": "dft", "energy_above_hull_meV_per_atom": 0}, "notes_on_the_results": {"notes": ["By their coarse meshes of k-points, the list's energies can be several meV off.", "Spins are opposed in all of the Cu–Cu pairs at 2.97 Å. The spins form alternating (120) layers, 2.5 Å apart.", "This is the lowest state found from 13 collinear starts. The list's distances and energies, per Cu, are from rougher runs with fewer k-points, on the structure relaxed from parallel spins. With the two compared states relaxed and with the full k-points, this state lies 10.7 meV per Cu below parallel spins. The list leaves out further states, from −6.3 up.", "Without a U, the gap in r²SCAN of a compound with moments on an open d shell can be several times too narrow."]}}